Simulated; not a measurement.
{"formula": "Y2Si2O7", "space_group": "Pnma", "property": "effective masses", "method": {"name": "r²SCAN without spin–orbit coupling or phonons, as the bare bands' conductivity masses, averaged over each edge's carriers at 300 K", "program": "The DFT code and BoltzTraP2 26.3.1", "known_error": "We have no test on bands as narrow as its holes', whose masses depend strongly on the functional, and whose real carriers often hop as small polarons, while in our tests the electrons' masses of 12 semiconductors were 8% off HSE06's."}, "notes": ["A carrier's mass is the harmonic mean over directions.", "The distance to the next band is the least at one k-point, among the states within 0.1 eV of the edge.", "Values are capped at 50 mₑ. A heavier mass is only rough, and the interpolation's noise can make it far too light.", "The remaining notes are on the crystal's structure and ground state.", "The gap in r²SCAN is typically 20 to 30% too narrow, by our tests."], "caution": "The crystal's structure or ground state is in some doubt; see the notes after the results.", "values": {"electron_mass_mₑ": 0.49, "electron_masses_by_direction_mₑ": {"along b": 0.46, "along c": 0.51, "along a": 0.51}, "electron_density_of_states_mass_mₑ": 0.49, "effective_density_of_conduction_states_at_300_K_per_cm3": 8.5e+18, "conduction_bottom_at": "Γ", "distance_to_the_next_conduction_band_eV": 0.46, "hole_mass_mₑ": 4.8, "hole_masses_by_direction_mₑ": {"along b": 2.6, "along c": 4.4, "along a": "over 50"}, "hole_density_of_states_mass_mₑ": 6.8, "effective_density_of_valence_states_at_300_K_per_cm3": 4.4e+20, "valence_top_at": "Γ", "distance_to_the_next_valence_band_eV": 0.0}, "structure": {"cell": {"a": 13.68, "b": 8.154, "c": 5.032}, "sites": [["Y", "8d", 0.1255, 0.0096, 0.1605], ["Si", "4c", 0.1812, 0.25, 0.6222], ["Si", "4c", 0.4595, 0.25, 0.1246], ["O", "4c", 0.0797, 0.25, 0.4391], ["O", "4c", 0.1552, 0.25, 0.9336], ["O", "4c", 0.3995, 0.25, 0.8482], ["O", "8d", 0.0476, 0.5812, 0.7913], ["O", "8d", 0.2328, 0.0858, 0.5115]], "relaxed_in": "r²SCAN", "starting_structure": "a calculated one from the Materials Project"}, "ground_state": {"method": "r²SCAN", "program": "dft", "energy_above_hull_meV_per_atom": 5, "magnetic_order": "none"}, "notes_on_the_results": {"notes": ["Holes, whose edge lies at Γ: 2.60 mₑ along b, 4.39 along c and over 160 along a, with a harmonic mean of 4.85. Their density-of-states mass, with all bands and valleys, is 6.78 mₑ. At the edge's own wavevector, the next band lies 0.01 eV lower. Among the states within 0.1 eV of the edge, that vertical distance falls to zero.", "The remaining notes are on the crystal's structure and ground state.", "The crystal lies 5 meV per atom above another structure of this formula, a measured one (COD 2013549) in space group C2/m."]}, "run_times": {"this_property": ["r²SCAN single point with band energies, 6 runs (44 atoms, 24 k-points): from 17 s (bands at 30 k-points) to 71 s (bands at 320 k-points) on 16 vCPUs (AMD EPYC), summing to 4.3 min.", "r²SCAN single point with band energies (44 atoms, 24 k-points, bands at 1 k-point): 23 s on 4 vCPUs (AMD EPYC).", "BoltzTraP2, band interpolation and Boltzmann transport (44 atoms, 10 bands, 430 irreducible k-points): 16 s on 4 vCPUs (AMD EPYC).", "Together these used 71 vCPU-minutes."]}}